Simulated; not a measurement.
{"formula": "PuSbO5", "space_group": "C2/c", "property": "Mössbauer parameters", "of": {"nucleus": "121Sb"}, "method": {"name": "r²SCAN", "program": "dft", "known_error": "In our tests its isomer shifts missed 16 measured ones by 0.5 mm/s on average, and its quadrupole couplings missed 83 measured ones of various elements, three of them Sb's, by 10% in the median."}, "notes": ["The parameters are for atoms at rest. Velocities are for the γ ray of 37.13 keV. They are calculated without the U, on the structure and in the magnetic order that r²SCAN+U gave. The coupling is eQVzz, for the ground level's tabulated quadrupole moment Q of −543 mb (Stone, IAEA, INDC(NDS)-0833, 2021).", "The hyperfine field rests on the calculated magnetic order, leaves out its orbital and dipolar parts, and isn't given as a value. At Sb in Pd₂MnSb it was 15% too large (Phys. Rev. C 13, OSTI 7362589).", "The isomer shift is against InSb, from the density at the nucleus by a straight line that is fitted to the measured shifts of 16 sites. In our tests that line put InSb itself at +0.47 mm/s, and not at zero. How well it ranks similar crystals hasn't been tested.", "Spin–orbit coupling is left out, which can move the gradients at and beside Pu and Sb. In our tests it moved some heavy elements' by next to nothing, and Bi's in Bi₂Se₃ by over half.", "The gradients are those of the magnetic state, whose order, uneven filling of the orbitals or slight distortion can give a site a gradient or an asymmetry that the structure's symmetry forbids.", "A range runs over a site's atoms, which the magnetic state makes differ.", "The remaining notes are on the crystal's structure and ground state.", "With spin–orbit coupling a gap in r²SCAN+U is usually too narrow, so it needn't be nearer the real one than the gap without.", "r²SCAN+U can choose the wrong magnetic order, or give one to a crystal that really has none."], "caution": "The crystal's structure or ground state is in some doubt; see the notes after the results.", "structure": {"cell": {"a": 8.74, "b": 6.455, "c": 7.609, "beta": 115.37}, "sites": [["Pu", "4e", 0, 0.4638, 0.25], ["Sb", "4a", 0, 0, 0], ["O", "4e", 0, 0.0804, 0.25], ["O", "8f", 0.0131, 0.2955, 0.9743], ["O", "8f", 0.2437, 0.4706, 0.3687]], "relaxed_in": "r²SCAN+U (U = 1 eV on Pu)", "starting_structure": "a guess, made by putting other elements into another crystal's structure, and relaxing or resizing it with learned potentials"}, "values": {"sites": {"Sb": {"isomer_shift_mm_per_s": {"from": 8.11, "to": 8.14}, "quadrupole_coupling_mm_per_s": 7.51, "Vzz_1e21_V_per_m2": -17.1, "asymmetry": {"from": 0.75, "to": 0.77}, "Vzz_axis": "along b (towards a neighbouring O)", "contact_hyperfine_field_T": null}}}, "ground_state": {"method": "r²SCAN+U", "program": "dft", "energy_above_hull_meV_per_atom": 10, "magnetic_order": "antiferromagnetic"}, "notes_on_the_results": {"notes": ["At Sb the calculation gives a contact hyperfine field of zero.", "By Löwdin's projections, Sb's valence shell holds 0.96 s and 1.70 p electrons, of which the p orbital along the axis of Vzz holds 0.57 electrons, and the two across it 0.57 each on average. These counts move charge from anions to cations, so they compare only between sites with like neighbours, and to about 0.03 electron. In our tests an imbalance of under 0.2 electron followed the gradient poorly. In a few test crystals an s electron was worth about −19 mm/s of shift, and a p electron +1.", "The remaining notes are on the crystal's structure and ground state.", "The ground state's moments on plutonium are the spins alone, without the orbital moments that spin–orbit coupling brings. The real moments on plutonium, and their order, may be quite different, or they may vanish.", "An order of the f orbitals strains the crystal by up to 0.2% and shifts atoms by up to 0.03 Å, which is averaged out in the structure that is given.", "The electrons with a U may settle in several states, and this is the lowest that a search found in this cell."]}, "run_times": {"this_property": ["r²SCAN single point, 3 runs (14 atoms, spin-polarised): from 16 s (60 k-points) to 2.2 min (216 k-points) on 16 vCPUs, summing to 4.5 min.", "r²SCAN single point with electric field gradients (14 atoms, 216 k-points, spin-polarised): 1.9 min on 16 vCPUs (Intel Xeon).", "Together these used 1.7 vCPU-hours."]}}